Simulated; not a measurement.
{"material": "ZnO with Mg on 66.7% of the cation sites, as a (0001) film at +3% biaxial strain", "series": ["ZnO with n Mg on cation sites, in a cell of 48 formula units, as a film at +3% strain: the number n changes", "ZnO with 32 Mg on cation sites, in a cell of 48 formula units, as a film: the strain changes"], "method": "Plane-wave PAW DFT in our DFT code, with static nuclei, in a neutral periodic cell of 48 formula units, Mg32Zn16O48. Structures were searched with the learned potential PET-MAD, which also proposed the steps, and relaxed on r²SCAN+rVV10's forces at the k-point (¼, ¼, ¼). Values in r²SCAN, PBEsol and LDA are each relaxed again in that functional, on its own lattice, and HSE06's are single points on the r²SCAN+rVV10 structures. Energies, gaps and charges are taken on four k-points that include Γ, after a search for lower electronic states, which also tries spin in the main method, and in the others if the gap is narrow. A gap is between the last filled and the first empty level there, a defect's included. The smooth cutoff is centred at 570 eV. The film is a bulk cell with no surfaces, whose plane is held at this strain from the same composition's stress-free wurtzite phase (positive is tensile). Its height is free. The cations are in one fixed quasi-random arrangement. Coordinations are Hoppe's effective ones, with their weighted bond lengths. Two cells' levels are lined up by the mean electrostatic potential at their O atoms. There is no vibrational, surface or interface energy.", "known_errors": ["The checks against measurements give mean differences, for r²SCAN+rVV10 unless another method is named. Our marks were set beforehand. A value's is in brackets, and changes between compositions or stresses have to be within 50% of their size, with 80% going the right way.", "The lattice constant a, against AlScN and GaScN films: 0.8% off on 13 values (mark 1%); the changes are 31% off; 9 of 9 go the right way. This met our marks.", "The ratio c/a, against AlScN, AlBN, GaScN and ZnMgO films: 0.9% off on 20 values (mark 1.5%); the changes are 33% off; 12 of 12 go the right way. This met our marks.", "The HSE06 gap, against AlScN, AlBN, AlYN and ZnMgO films: 12% off on 13 values (mark 10%); the changes are 39% off; 7 of 8 go the right way. This missed our marks.", "The dopant's share past which rock salt is lower than wurtzite, against where it first appears in films: 33% off on 4 values (mark 25%). This missed our marks. It's 49% against 35 to 40% in AlScN, 37% against 58% in ZnMgO, and 19% against 30% in AlCrN.", "Other dopants weren't checked, nor the effects of vacancies or strain.", "VASP's r²SCAN+rVV10 differs by 1% on 7 energies (of 339 meV per formula unit on average).", "In undoped crystals, on 33 energies (of 350 meV per formula unit on average), the differences from the RPA are 3% for r²SCAN+rVV10, 5% for r²SCAN, 9% for PBEsol, 6% for LDA and 4% for HSE06.", "A doped cell's stress-free phases are searched twice, the second time harder. So a lower form may remain.", "Another quasi-random arrangement of the dopants changed 36 energies between phases by 5% on average, and 27 meV per formula unit at most."], "phases": {"wurtzite": {"search": "PET-MAD relaxed 17 starts, of which 17 kept this phase, and r²SCAN+rVV10 refined 1.", "not_found": "In r²SCAN+rVV10 it flattened into the non-polar layered structure. It ended with a mean buckling of 0.0 Å, 24 columns flat, and its atoms 0.01 Å rms sideways from their sites."}}, "r²SCAN+rVV10_structure_of_the_wurtzite_start's_end": {"cell_A": [[10.065, 0.0, 0.0], [0.0, 11.622, 0.0], [0.0, 0.0, 8.722]], "fractional_positions": {"Mg": "0.9990 0.0002 0.9695; 0.9990 0.1686 0.2207; 0.1673 0.4159 0.2204; 0.9991 0.0000 0.4707; 0.9990 0.1686 0.7203; 0.9998 0.4994 0.9706; 0.1658 0.7496 0.9702; 0.1653 0.9164 0.2204; 0.9993 0.4994 0.4703; 0.1656 0.7499 0.4705; 0.1653 0.9177 0.7201; 0.3325 0.9994 0.9697; 0.5012 0.2501 0.9711; 0.3336 0.1677 0.2199; 0.5008 0.4163 0.2209; 0.3330 0.9998 0.4706; 0.3333 0.1671 0.7206; 0.5014 0.4159 0.7208; 0.3335 0.5001 0.9710; 0.4994 0.7498 0.9701; 0.3328 0.6659 0.2207; 0.3332 0.4994 0.4702; 0.5004 0.7504 0.4704; 0.3328 0.6659 0.7202; 0.4994 0.9175 0.7209; 0.6668 0.9985 0.9700; 0.6664 0.1660 0.2201; 0.8316 0.4164 0.2210; 0.8349 0.7492 0.9702; 0.6673 0.6672 0.2209; 0.6675 0.5007 0.4697; 0.8334 0.9172 0.7212", "Zn": "0.1672 0.2505 0.9715; 0.1663 0.2515 0.4694; 0.1681 0.4156 0.7207; 0.0008 0.6654 0.2194; 0.0001 0.6665 0.7212; 0.5003 0.2505 0.4695; 0.4988 0.9162 0.2184; 0.8310 0.2503 0.9726; 0.6656 0.9978 0.4711; 0.8320 0.2509 0.4691; 0.6656 0.1658 0.7225; 0.8312 0.4166 0.7206; 0.6658 0.5014 0.9740; 0.8339 0.9164 0.2178; 0.8335 0.7493 0.4703; 0.6669 0.6672 0.7209", "O": "0.9995 0.0014 0.2214; 0.1666 0.2489 0.2212; 0.9993 0.1663 0.4714; 0.1665 0.4184 0.4631; 0.0002 0.0017 0.7197; 0.1667 0.2501 0.7197; 0.9992 0.1668 0.9693; 0.1670 0.4176 0.9778; 0.9995 0.4987 0.2202; 0.1675 0.7502 0.2212; 0.9997 0.6660 0.4723; 0.1658 0.9167 0.4693; 0.0001 0.4977 0.7206; 0.1677 0.7511 0.7198; 0.0013 0.6652 0.9688; 0.1655 0.9165 0.9718; 0.3324 0.0004 0.2214; 0.4995 0.2505 0.2129; 0.3343 0.1664 0.4710; 0.4998 0.4165 0.4723; 0.3314 0.0006 0.7199; 0.5001 0.2499 0.7284; 0.3340 0.1658 0.9702; 0.5003 0.4175 0.9684; 0.3348 0.4998 0.2205; 0.4986 0.7501 0.2209; 0.3332 0.6664 0.4711; 0.4987 0.9164 0.4792; 0.3342 0.4994 0.7204; 0.4995 0.7491 0.7203; 0.3327 0.6665 0.9699; 0.4985 0.9160 0.9626; 0.6662 0.9979 0.2138; 0.8328 0.2499 0.2208; 0.6652 0.1647 0.4618; 0.8335 0.4173 0.4642; 0.6665 0.0004 0.7272; 0.8312 0.2505 0.7197; 0.6662 0.1650 0.9785; 0.8320 0.4180 0.9764; 0.6654 0.5003 0.2285; 0.8347 0.7506 0.2129; 0.6666 0.6681 0.4619; 0.8331 0.9161 0.4790; 0.6663 0.5012 0.7111; 0.8325 0.7496 0.7281; 0.6661 0.6673 0.9789; 0.8343 0.9162 0.9628"}}, "run_times": ["one phase's search with PET-MAD, and its r²SCAN+rVV10 relaxations in our DFT code (96 atoms): 117 s on 4 vCPUs (AMD EPYC).", "one phase's search with PET-MAD, and its r²SCAN+rVV10 relaxations in our DFT code (96 atoms): 112 s on 8 vCPUs (AMD EPYC).", "one phase's r²SCAN+rVV10 relaxations in our DFT code as a clamped film, with starts and steps from PET-MAD (96 atoms): 197 s on 8 vCPUs (AMD EPYC).", "r²SCAN+rVV10 single points in our DFT code, with a search for lower electronic states and Bader charges (96 atoms): 96 s on 16 vCPUs (Intel Xeon)."]}